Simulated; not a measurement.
{"formula": "CsHgMoCl6", "space_group": "P312", "property": "refractive index and optical absorption", "method": {"name": "r²SCAN+U+rVV10 by independent particles, moved to HSE06's gap, without excitons, local fields, phonons or spin–orbit coupling", "program": "dft", "known_error": "We have no test on magnets, and in our tests on 54 other crystals with direct gaps over 1.2 eV, it missed the refractive index measured below the gap by 3% on average."}, "notes": ["In a magnet one shift for all transitions is crude, and those within an ion's own shell, which colour many such crystals, are missing. If p, d or f levels of Hg form a band edge, spin–orbit coupling mixes them, which can brighten a weak or forbidden transition, though not one that parity forbids, and can shrink the spread between polarisations.", "Spin–orbit coupling, which is left out, may change the gap and this spectrum.", "The onsets share the error of HSE06's gap. In our one test on a magnet of a 4d or 5d metal HSE06's gap was about 2 eV wider than the measured one, and in 44 magnetic insulators of 3d metals it missed by 0.7 eV on average.", "The remaining notes are on the crystal's structure and ground state.", "r²SCAN+U+rVV10 can choose the wrong magnetic order, or give one to a crystal that really has none."], "caution": "Some of these results are doubtful; see the notes after them.", "structure": {"cell": {"a": 6.667, "c": 7.716}, "sites": [["Cs", "1a", 0, 0, 0], ["Hg", "1d", "1/3", "2/3", 0.5], ["Mo", "1f", "2/3", "1/3", 0.5], ["Cl", "6l", 0.3747, 0.0237, 0.6871]], "relaxed_in": "r²SCAN+U+rVV10 (U = 2.7 eV on Mo)", "starting_structure": "a calculated one from the Alexandria database"}, "values": {"refractive_index_at_long_wavelengths": 1.83, "electronic_permittivity": 3.34, "refractive_index_at_589_nm": 1.89, "refractive_index_at_589_nm_by_polarisation": {"across c": 1.91, "along c": 1.84}, "birefringence_at_long_wavelengths": 0.048, "birefringence_at_589_nm": 0.073, "abbe_number": 15, "onset_of_direct_absorption_at_1_per_μm_eV": 3.18, "onset_above_band_gap_eV": 0.2, "onset_of_direct_absorption_at_10_per_μm_eV": 3.32, "direct_absorption_at_589_nm_per_μm": 0, "efficiency_of_an_ideal_solar_cell_0.5_μm_thick_by_direct_absorption_percent": 2.8}, "ground_state": {"method": "r²SCAN+U+rVV10", "program": "dft", "energy_above_hull_meV_per_atom": 46, "magnetic_order": "antiferromagnetic"}, "notes_on_the_results": {"notes": ["Every transition is moved up by 0.01 eV, which makes the least direct gap 3.00 eV, as in HSE06. The band gap in HSE06 is 2.98 eV, and without phonons nothing is absorbed between the two.", "The transition across r²SCAN+U+rVV10's least direct gap is weak: its Kane energy 2|p|²/m is 0.01 eV, as a mean over polarisations (0.02 across c and 0.00 along c). The first transition at that point whose mean Kane energy is 1 eV or more lies 1.25 eV higher.", "Some polarisation reaches 1 per μm at 3.16 eV, and at 4.20 eV all of them do, a spread of 1.05 eV. By axis, it is first reached at 3.16 eV across c and 4.09 eV along c. In between, the strongest absorption falls back to 1.3 per μm, at 4.10 eV.", "Up to 10 eV, the mean ε₂, smoothed by 0.1 eV, has 5 peaks, of which the lowest in energy and the most prominent are 1.0 at 3.4 eV, 2.7 at 4.9 eV, 4.0 at 6.3 eV and 2.7 at 7.4 eV.", "Sunlight (AM1.5G) offers 2.0 mA/cm² above the band gap of 2.98 eV, of which a film 500 nm thick on a mirror, with no reflection at its front, absorbs 1.1. With only the radiative loss of a perfect absorber with that gap, a film's efficiency would be 2.8%.", "The order of its spins splits polarisations that the given structure makes alike, so the spread of the onsets is unsure, and the birefringence may owe something to that order.", "The remaining notes are on the crystal's structure and ground state.", "The gap in r²SCAN+U+rVV10 may be too narrow, but a U on Mo or W can also open a gap in a crystal that is really a metal."]}, "run_times": {"this_property": ["HSE06 single point with band energies (18 atoms, 12 k-points, bands at 8 k-points, spin-polarised): 3.4 min on 16 vCPUs (Intel Xeon).", "PBEsol+U single point (18 atoms, 6 k-points, spin-polarised): 19 s on 4 vCPUs (Intel Xeon).", "HSE06 single point (18 atoms, 12 k-points, spin-polarised): 45 s on 16 vCPUs (Intel Xeon).", "r²SCAN+U+rVV10 single point with independent-particle optics (18 atoms, 90 k-points, 197 bands, k·p interpolation between the k-points, spin-polarised): 4.8 min on 16 vCPUs (Intel Xeon).", "r²SCAN+U+rVV10 single point with independent-particle optics (18 atoms, 90 k-points, 1 k-point for the optics, 52 empty bands, spin-polarised): 2.9 min on 16 vCPUs (Intel Xeon).", "Together these used 3.2 vCPU-hours."]}}